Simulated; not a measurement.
{"formula": "Zr2RhPt", "space_group": "Amm2", "property": "orbital make-up of the electronic states", "method": {"name": "r²SCAN, with Löwdin's projections of the states", "program": "our DFT code", "known_error": "In our tests on 61 crystals, our DFT code and VASP agreed within 0.05 eV on a centre and 1 point on a share nine times in ten, but another choice of orbitals often changes a share by 10 to 60% of itself, and typically moves a centre by 0.1 eV, or by 0.3 for an early metal's d and 0.7 for a metal's p."}, "notes": ["Our DFT code projects the states on free atoms' orbitals, made orthogonal by Löwdin's method, and our own script averages over energy, so counts and shares are approximate.", "A shell's centre is the mean energy of the middle 80% of its filled states, over all its element's atoms, and its marks are the means around their 10% and 90% points. Its count includes its share of the bonds, so a formally empty shell has one too.", "Energies are from the Fermi level, and states are counted down to −12 eV, or −17 for Zr 4d. A shell may have gaps between its marks, so its centre is a mean and needn't be a level. Weight in a distant band can pull a mark far out, and the centre too.", "Densities of states are of both spins, and are converged to about 5%, except beside narrow peaks and in dips. Those at the Fermi level are averaged over about 0.1 eV, so beside a steep edge they take in its tail.", "The rest of the states lies in shells that aren't named, such as most elements' outer s, or in no orbital, as between the atoms. Most metals' empty p shells aren't projected on, so their neighbours' counts and shares take in part of that weight.", "These states are calculated without spin–orbit coupling, which would split Pt 5d."], "structure": {"cell": {"a": 4.292, "b": 3.392, "c": 10.248}, "sites": [["Zr", "2a", 0, 0, 0], ["Zr", "2b", 0.5, 0, 0.2843], ["Rh", "2a", 0, 0, 0.7399], ["Pt", "2b", 0.5, 0, 0.5547]], "relaxed_in": "r²SCAN", "starting_structure": "a calculated one from the Open Quantum Materials Database"}, "values": {"filled_shells": {"Zr 4d": {"electrons_per_atom": 2.9, "centre_eV": -2.57, "lower_mark_eV": -5.0, "upper_mark_eV": -0.3}, "Rh 4d": {"electrons_per_atom": 8.3, "centre_eV": -2.8, "lower_mark_eV": -4.5, "upper_mark_eV": -1.6}, "Pt 5d": {"electrons_per_atom": 8.9, "centre_eV": -4.08, "lower_mark_eV": -5.0, "upper_mark_eV": -2.2}}, "states_at_the_fermi_level_per_eV_per_atom": 0.73, "mean_states_per_eV_per_atom_in_ranges_from_the_fermi_level": {"−1.5 to 0 eV": 0.57, "−0.3 to 0 eV": 0.76, "0 to 0.3 eV": 0.58, "0 to 1.5 eV": 0.72}, "shares_at_the_fermi_level_percent": {"Zr 4d": 66, "Rh 4d": 9, "Pt 5d": 5, "the rest": 20}, "states_at_the_fermi_level_per_eV_per_atom_of_its_element": {"Zr 4d": 0.97, "Rh 4d": 0.25, "Pt 5d": 0.15}}, "ground_state": {"method": "r²SCAN", "program": "our DFT code", "energy_above_hull_meV_per_atom": 11, "magnetic_order": "none"}, "notes_on_the_results": {"notes": ["Within 1.5 eV of the Fermi level the density of states, per eV and atom and averaged over about 0.1 eV, is highest (1.32) at +1.20 eV. Within 1.5 eV of the Fermi level it is lowest (0.28) at −1.10 eV."]}, "run_times": {"this_property": ["Our DFT code, r²SCAN single point with density of states (4 atoms, 968 k-points, 6,000-point k-mesh for the density of states): 23 s on 16 vCPUs (AMD EPYC)."]}}